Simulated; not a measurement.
{"formula": "NaBiMgSe3", "space_group": "P2_1/m", "property": "Bader charges", "method": {"name": "r²SCAN+rVV10, with Bader's analysis of the density", "program": "our DFT code", "known_error": "In our tests on over 100 crystals, our DFT code's and VASP's mean charges of an element differed by 0.01 e in the median, and by about 0.3 e at most, in perchlorates, where our DFT code's match a calculation with all the electrons."}, "notes": ["Sites are numbered by element in the order of the structure's list, and are given only where an element's atoms differ by 0.05 e or more.", "A Bader charge is not an oxidation state: in a salt it's usually smaller, and in an alloy it also counts how the atoms share the space.", "Our own script averages the atoms' charges, and gives any maximum of the density on a bond between two like atoms of a non-metal or metalloid to those atoms.", "The values leave out spin–orbit coupling.", "The remaining notes are on the crystal's structure and ground state.", "Without spin–orbit coupling, the gap in r²SCAN+rVV10 of a compound of Pb, Bi or Po can be far wider than the real one, as it is in PbTe and Bi₂Te₃.", "With spin–orbit coupling a gap in r²SCAN+rVV10 is usually too narrow, so it needn't be nearer the real one than the gap without."], "caution": "The crystal's structure or ground state is in some doubt; see the notes after the results.", "structure": {"cell": {"a": 7.086, "b": 4.064, "c": 10.07, "beta": 90.53}, "sites": [["Na", "2e", 0.0821, 0.25, 0.1829], ["Bi", "2e", 0.4093, 0.25, 0.8279], ["Mg", "2e", 0.7529, 0.25, 0.4939], ["Se", "2e", 0.0919, 0.25, 0.6444], ["Se", "2e", 0.421, 0.25, 0.351], ["Se", "2e", 0.7501, 0.25, 1.0029]], "relaxed_in": "r²SCAN+rVV10", "starting_structure": "a calculated one from the Alexandria database"}, "values": {"mean_charges_e": {"Na": 0.85, "Bi": 1.19, "Mg": 1.68, "Se": -1.24}, "charges_of_unlike_sites_e": {"Se1": -1.41, "Se2": -1.31, "Se3": -0.99}, "mean_basin_volumes_Å3": {"Na": 9.3, "Bi": 23.1, "Mg": 6.4, "Se": 35.4}}, "ground_state": {"method": "r²SCAN+rVV10", "program": "our DFT code", "energy_above_hull_meV_per_atom": 24, "magnetic_order": "none"}, "notes_on_the_results": {"notes": ["The remaining notes are on the crystal's structure and ground state.", "The crystal's relaxation moved far from the starting structure."]}, "run_times": {"this_property": ["Our DFT code, r²SCAN+rVV10 single point with Bader charges (12 atoms, 144 k-points): 21 s on 16 vCPUs (Intel Xeon)."]}}